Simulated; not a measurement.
{"formula": "LiCuIn2S4", "space_group": "I-4", "property": "relaxed structure and formation energy", "method": {"name": "r²SCAN", "program": "dft", "known_error": "On compounds other than oxides and halides in our tests, it missed measured formation enthalpies by 0.06 eV per atom and volumes by 1.6% on average. Its competing phases and elements may have used any of our builds. Put on one zero, their energies agreed within 0.13 meV per atom in nine of ten, but about one magnetic run in fifty ended in another state."}, "notes": ["A learned potential took the relaxation's first steps, and DFT finished it. No distortion of lower symmetry was looked for, except any that an order of spins or orbitals brings, so the crystal may be unstable against one.", "The hull is built from a list of measured and predicted phases of these elements, in the same method. Most of those were relaxed by a learned potential and then loosely by DFT, which in a few left the potential's cell as it was.", "In our tests the cohesive energies of 22 transition metals missed by 0.4 eV per atom on average, and a compound carries its elements' errors in proportion.", "A label such as In1 counts that element's sites, in the structure's order.", "The formation energy is relative to bcc Li, fcc Cu, tetragonal In and orthorhombic S₈.", "Our list of phases has no other structure of this formula, so none was compared.", "r²SCAN puts Cu's and Ag's filled d levels too high, so such a compound's gap is typically 0.6 to 1.1 eV too narrow, and can close."], "values": {"formation_energy_eV_per_atom": -0.883, "energy_above_hull_meV_per_atom": 4, "cohesive_energy_eV_per_atom": 3.64, "band_gap_eV": 1.15, "gap_is_direct": true, "least_direct_gap_eV": 1.15, "density_g_per_cm3": 4.06, "volume_Å3_per_atom": 21.92, "magnetic_order": "none", "dimensions_of_bonding": 3, "is_polar": false, "nearest_neighbours_Å": {"Cu–S": 2.32, "Li–S": 2.42, "In–S": 2.48}, "neighbours": {"Li": "4 S at 2.42 Å [LiS₄ tetrahedron]", "Cu": "4 S at 2.32 Å [CuS₄ tetrahedron]", "In1": "4 S at 2.48 Å [InS₄ tetrahedron]", "In2": "4 S at 2.49 Å [InS₄ tetrahedron, angles 107 to 113°]", "S": "1 Cu at 2.32 Å, 1 Li at 2.42 Å and 2 In at 2.48 and 2.49 Å"}, "shortest_distances_of_other_pairs_Å": {"Li–In": 3.95, "Cu–In": 3.95, "Li–Cu": 3.96, "In–In": 3.96}, "lowest_mixture_of_other_formulas": [{"formula": "CuInS2", "space_group": "I-42d", "share_of_atoms": 0.5, "formation_energy_eV_per_atom": -0.64, "structure_is_from": "the Materials Project"}, {"formula": "LiInS2", "space_group": "Pna2_1", "share_of_atoms": 0.5, "formation_energy_eV_per_atom": -1.134, "structure_is_from": "the Materials Project"}], "energy_above_that_mixture_meV_per_atom": 4}, "structure": {"cell": {"a": 5.59, "c": 11.224}, "sites": [["Li", "2a", 0, 0, 0], ["Cu", "2c", 0, 0.5, 0.25], ["In", "2b", 0, 0, 0.5], ["In", "2d", 0, 0.5, 0.75], ["S", "8g", 0.2323, 0.258, 0.1286]], "relaxed_in": "r²SCAN", "before_relaxation": {"source": "a calculated one, made by putting other elements into a structure from the Materials Project or the Crystallography Open Database and relaxing it with the learned potential PET-OMat", "space_group": "I-4", "cell": {"a": 5.649, "c": 11.229}, "sites": [["Li", "2a", 0, 0, 0], ["Cu", "2c", 0, 0.5, 0.25], ["In", "2b", 0, 0, 0.5], ["In", "2d", 0, 0.5, 0.75], ["S", "8g", 0.2312, 0.258, 0.1284]]}}, "notes_on_the_results": {"notes": ["Through its 4 S, Li shares corners with 4 Cu and 8 In. Through its 4 S, Cu shares corners with 4 Li and 8 In. Through its 4 S, each In shares corners with 4 Li, 4 Cu and 4 In (In–S–In 106°).", "No moments survive from a start with parallel spins.", "The band gap is direct, at Γ."]}, "run_times": {"relaxation_and_ground_state": ["The learned potential PET-MAD, first guess at the structure, which DFT may not use (8 atoms): 14 s on 4 vCPUs (AMD EPYC).", "r²SCAN single point, 2 runs (8 atoms): 12 s (245 k-points) and 17 s (4×4×4 k-mesh, spin-polarised) on 4 vCPUs (Intel Xeon).", "r²SCAN relaxation (8 atoms, 4×4×4 k-mesh, 5 steps): 10 s on 4 vCPUs (AMD EPYC).", "r²SCAN single point with band energies, 2 runs (8 atoms, 4×4×4 k-mesh): 7 s (bands at 3 k-points) and 15 s (bands at 49 k-points) on 4 vCPUs (Intel Xeon 6975P-C).", "Together these used 5.0 vCPU-minutes."]}}